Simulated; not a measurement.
{"formula": "SbP3O9", "space_group": "Cc", "property": "Bader charges", "method": {"name": "r²SCAN, with Bader's analysis of the density", "program": "our DFT code", "known_error": "In our tests on over 100 crystals, our DFT code's and VASP's mean charges of an element differed by 0.01 e in the median, and by about 0.3 e at most, in perchlorates, where our DFT code's match a calculation with all the electrons."}, "notes": ["Sites are numbered by element in the order of the structure's list, and are given only where an element's atoms differ by 0.05 e or more.", "A Bader charge is not an oxidation state: in a salt it's usually smaller, and in an alloy it also counts how the atoms share the space.", "Our own script averages the atoms' charges, and gives any maximum of the density on a bond between two like atoms of a non-metal or metalloid to those atoms.", "The values leave out spin–orbit coupling.", "The remaining notes are on the crystal's structure and ground state.", "The gap in r²SCAN is typically 20 to 30% too narrow, by our tests."], "caution": "The crystal's structure or ground state is in some doubt; see the notes after the results.", "values": {"mean_charges_e": {"Sb": 2.24, "P": 3.88, "O": -1.54}, "charges_of_unlike_sites_e": {"P1": 3.85, "P2": 3.9, "P3": 3.91, "O1": -1.51, "O2": -1.53, "O3": -1.51, "O4": -1.6, "O5": -1.61, "O6": -1.6, "O7": -1.53, "O8": -1.49, "O9": -1.53}, "mean_basin_volumes_Å3": {"Sb": 18.1, "P": 2.9, "O": 16.7}}, "structure": {"cell": {"a": 13.938, "b": 6.595, "c": 10.267, "beta": 124.76}, "sites": [["Sb", "4a", 0, 0.2667, 0], ["P", "4a", 0.17, 0.1424, 0.8796], ["P", "4a", 0.2449, 0.4263, 0.736], ["P", "4a", 0.3437, 0.0611, 0.6758], ["O", "4a", 0.0614, 0.2432, 0.8481], ["O", "4a", 0.1601, 0.0357, 0.2872], ["O", "4a", 0.1215, 0.5066, 0.1158], ["O", "4a", 0.2504, 0.3171, 0.8776], ["O", "4a", 0.2647, 0.2514, 0.6465], ["O", "4a", 0.248, 0.1035, 0.0682], ["O", "4a", 0.3408, 0.5755, 0.8029], ["O", "4a", 0.402, 0.0038, 0.3461], ["O", "4a", 0.42, 0.1045, 0.6219]], "relaxed_in": "r²SCAN", "starting_structure": "a calculated one from the Alexandria database"}, "ground_state": {"method": "r²SCAN", "program": "our DFT code", "energy_above_hull_meV_per_atom": 0, "magnetic_order": "none"}, "notes_on_the_results": {"notes": ["The basins leave out 8% of the cell, where the density is under 0.001 electrons per bohr³.", "The remaining notes are on the crystal's structure and ground state.", "The crystal's relaxation moved far from the starting structure."]}, "run_times": {"this_property": ["Our DFT code, r²SCAN single point with Bader charges (26 atoms, 108 k-points): 30 s on 16 vCPUs (AMD EPYC)."]}}